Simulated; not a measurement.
{"material": "amorphous Si₀.₅Y₀.₅O₁.₂₇N₀.₃₂ on GaN", "family": "amorphous insulators on GaN and silicon carbide", "design": {"channel": "GaN", "host": "Y", "guest": "Si", "share": 0.5, "nitrogen": 0.2}, "what": "one periodic stack of amorphous Si₀.₅Y₀.₅O₁.₂₇N₀.₃₂ and GaN(0001), with two interfaces", "formula": "Ga120Y22H18N136O62Si22", "method": "Quenched from the melt with the learned potential PET-MAD, and partly relaxed in r²SCAN with the channel's inner planes held. The barriers use this stack's line-up, HSE06 edges for the channel, and dielectric-dependent PBE0 edges for the vibrating glass. The channel is two mirrored halves, whose backs are capped with hydrogen and face each other across a gap.", "check_against_measurements": {"summary": "Barriers for holes were compared with 18 photoemission values from three groups, mostly of simple oxides on GaN. A change of insulator within one group's values was 0.63 eV off, against 1.03 eV for predicting no change, but among the metal oxides alone it was hardly better than predicting no change. Barriers for electrons failed the same check (1.6 eV off, no better than no change), and oxynitrides, the interface's own dipole and the other properties are unchecked.", "properties": {"barrier for holes": {"bar": "missed, with an error in a change of 0.63 eV, where 0.5 was allowed and predicting no change gives 1.03", "least_change_taken_as_resolved": "0.65 eV"}}, "failed": {"barrier for electrons": "an error in a change of 1.63 eV, against a bar of 0.50 and 1.60 for predicting no change"}}, "known_limit": "Against 12 measured cases on GaN and SiC, ten of this method's conduction edges were within about 0.8 eV, as often high as low. MgO's was about 3 eV too low, and that of an oxide of Al and Ti 1.5 eV too high. So a change in the barrier for electrons between insulators was no better than predicting none.", "caveats": ["By our own rule, a cell is partly crystallised if its cations' strongest Bragg peak is over half a perfect crystal's. Glassy ones have 0.15 to 0.4 of it, and some lie between.", "The hybrid's gaps of these glasses can miss those of real films by about 2 eV either way. Silica's is 9.9 eV against a measured 8.9 (Afanas'ev and Stesmans, 2000), and MgO's barriers on GaN are 2.3 eV for holes and 0.1 for electrons, against a measured 1.2 and 2.8 (Supardan and colleagues, 2019)."], "against_photoemission": "This very pair wasn't compared. In the check's SiO₂ on GaN, the barrier for holes is within 0.1 eV of the median of 2 series of measurements (whose values span 1.2 eV). Nitrogen moves the valence edge, and this design may miss by another amount.", "quench_ps": 13.8, "partly_crystallised": false, "strongest_bragg_peak_of_the_cations": 0.211, "barriers_ev": {"electrons": 2.52, "holes": 0.07}, "r2scan_gap_at_one_k_point_ev": 1.57, "largest_force_left_ev_angstrom": 0.124, "structure_from_learned_potential": {"lattice_angstrom": [[9.567, 5.524, 0.0], [-9.567, 5.524, 0.0], [0.0, 0.0, 46.49]], "sites_fractional": [["Ga", 0.003, 0.4952, 0.6057], ["Ga", 0.1689, 0.8322, 0.6039], ["Ga", 0.0035, 0.003, 0.6066], ["Ga", 0.1675, 0.3292, 0.5999], ["Ga", 0.3297, 0.6606, 0.5981], ["Ga", 0.3336, 0.1669, 0.6044], ["Ga", 0.503, 0.5067, 0.6045], ["Ga", 0.6746, 0.8407, 0.6032], ["Ga", 0.5029, 0.0064, 0.6045], ["Ga", 0.6755, 0.3336, 0.6042], ["Ga", 0.8314, 0.665, 0.6046], ["Ga", 0.8366, 0.1621, 0.603], ["N", 0.162, 0.6639, 0.5887], ["N", 0.3341, 0.0014, 0.5901], ["N", 0.1679, 0.1633, 0.5891], ["N", 0.3364, 0.4957, 0.5881], ["N", 0.501, 0.8349, 0.591], ["N", 0.5053, 0.3369, 0.5925], ["N", 0.6678, 0.6686, 0.5894], ["N", 0.8403, 0.0009, 0.5885], ["N", 0.6694, 0.1661, 0.5894], ["N", 0.8402, 0.5029, 0.5904], ["N", 0.0001, 0.8338, 0.592], ["N", 0.0014, 0.3317, 0.5888], ["Ga", 0.1641, 0.6659, 0.5471], ["Ga", 0.3334, 0.0002, 0.548], ["Ga", 0.1661, 0.1648, 0.5474], ["Ga", 0.3344, 0.4987, 0.5464], ["Ga", 0.5015, 0.835, 0.5478], ["Ga", 0.5009, 0.334, 0.5488], ["Ga", 0.667, 0.6669, 0.5477], ["Ga", 0.8351, 0.0005, 0.5474], ["Ga", 0.6671, 0.1666, 0.5477], ["Ga", 0.8349, 0.5008, 0.5482], ["Ga", 0.9996, 0.8339, 0.5488], ["Ga", 0.9995, 0.3334, 0.5472], ["N", 0.0, 0.5, 0.5339], ["N", 0.1667, 0.8333, 0.5339], ["N", 0.0, 0.0, 0.5339], ["N", 0.1667, 0.3333, 0.5339], ["N", 0.3333, 0.6667, 0.5339], ["N", 0.3333, 0.1667, 0.5339], ["N", 0.5, 0.5, 0.5339], ["N", 0.6667, 0.8333, 0.5339], ["N", 0.5, 0.0, 0.5339], ["N", 0.6667, 0.3333, 0.5339], ["N", 0.8333, 0.6667, 0.5339], ["N", 0.8333, 0.1667, 0.5339], ["Ga", 0.0, 0.5, 0.4918], ["Ga", 0.1667, 0.8333, 0.4918], ["Ga", 0.0, 0.0, 0.4918], ["Ga", 0.1667, 0.3333, 0.4918], ["Ga", 0.3333, 0.6667, 0.4918], ["Ga", 0.3333, 0.1667, 0.4918], ["Ga", 0.5, 0.5, 0.4918], ["Ga", 0.6667, 0.8333, 0.4918], ["Ga", 0.5, 0.0, 0.4918], ["Ga", 0.6667, 0.3333, 0.4918], ["Ga", 0.8333, 0.6667, 0.4918], ["Ga", 0.8333, 0.1667, 0.4918], ["N", 0.1667, 0.6667, 0.478], ["N", 0.3333, 1.0, 0.478], ["N", 0.1667, 0.1667, 0.478], ["N", 0.3333, 0.5, 0.478], ["N", 0.5, 0.8333, 0.478], ["N", 0.5, 0.3333, 0.478], ["N", 0.6667, 0.6667, 0.478], ["N", 0.8333, 1.0, 0.478], ["N", 0.6667, 0.1667, 0.478], ["N", 0.8333, 0.5, 0.478], ["N", 0.0, 0.8333, 0.478], ["N", 1.0, 0.3333, 0.478], ["Ga", 0.1667, 0.6667, 0.4359], ["Ga", 0.3333, 1.0, 0.4359], ["Ga", 0.1667, 0.1667, 0.4359], ["Ga", 0.3333, 0.5, 0.4359], ["Ga", 0.5, 0.8333, 0.4359], ["Ga", 0.5, 0.3333, 0.4359], ["Ga", 0.6667, 0.6667, 0.4359], ["Ga", 0.8333, 1.0, 0.4359], ["Ga", 0.6667, 0.1667, 0.4359], ["Ga", 0.8333, 0.5, 0.4359], ["Ga", 0.0, 0.8333, 0.4359], ["Ga", 1.0, 0.3333, 0.4359], ["N", 0.0, 0.5, 0.4222], ["N", 0.1667, 0.8333, 0.4222], ["N", 0.0, 0.0, 0.4222], ["N", 0.1667, 0.3333, 0.4222], ["N", 0.3333, 0.6667, 0.4222], ["N", 0.3333, 0.1667, 0.4222], ["N", 0.5, 0.5, 0.4222], ["N", 0.6667, 0.8333, 0.4222], ["N", 0.5, 0.0, 0.4222], ["N", 0.6667, 0.3333, 0.4222], ["N", 0.8333, 0.6667, 0.4222], ["N", 0.8333, 0.1667, 0.4222], ["Ga", 0.0, 0.5, 0.3801], ["Ga", 0.1667, 0.8333, 0.3801], ["Ga", 0.0, 0.0, 0.3801], ["Ga", 0.1667, 0.3333, 0.3801], ["Ga", 0.3333, 0.6667, 0.3801], ["Ga", 0.3333, 0.1667, 0.3801], ["Ga", 0.5, 0.5, 0.3801], ["Ga", 0.6667, 0.8333, 0.3801], ["Ga", 0.5, 0.0, 0.3801], ["Ga", 0.6667, 0.3333, 0.3801], ["Ga", 0.8333, 0.6667, 0.3801], ["Ga", 0.8333, 0.1667, 0.3801], ["N", 0.1667, 0.6667, 0.3663], ["N", 0.3333, 1.0, 0.3663], ["N", 0.1667, 0.1667, 0.3663], ["N", 0.3333, 0.5, 0.3663], ["N", 0.5, 0.8333, 0.3663], ["N", 0.5, 0.3333, 0.3663], ["N", 0.6667, 0.6667, 0.3663], ["N", 0.8333, 1.0, 0.3663], ["N", 0.6667, 0.1667, 0.3663], ["N", 0.8333, 0.5, 0.3663], ["N", 0.0, 0.8333, 0.3663], ["N", 1.0, 0.3333, 0.3663], ["H", 0.3333, 1.0, 0.3443], ["H", 0.1667, 0.1667, 0.3443], ["H", 0.3333, 0.5, 0.3443], ["H", 0.5, 0.8333, 0.3443], ["H", 0.6667, 0.6667, 0.3443], ["H", 0.6667, 0.1667, 0.3443], ["H", 0.8333, 0.5, 0.3443], ["H", 0.0, 0.8333, 0.3443], ["H", 1.0, 0.3333, 0.3443], ["Ga", 0.9888, 0.4958, 0.9993], ["Ga", 0.1633, 0.8402, 0.9975], ["Ga", 0.9907, 0.0158, 0.9983], ["Ga", 0.1713, 0.3389, 0.0027], ["Ga", 0.3272, 0.667, 0.0028], ["Ga", 0.3317, 0.1738, 0.0028], ["Ga", 0.5021, 0.5034, 0.0051], ["Ga", 0.6586, 0.8324, 0.0034], ["Ga", 0.5027, 0.0028, 0.0012], ["Ga", 0.664, 0.3352, 0.9949], ["Ga", 0.8326, 0.6768, 0.9977], ["Ga", 0.8408, 0.1545, 0.9976], ["N", 0.1564, 0.6672, 0.0122], ["N", 0.3339, 0.0045, 0.0125], ["N", 0.1634, 0.169, 0.0147], ["N", 0.3336, 0.5045, 0.0161], ["N", 0.4937, 0.8348, 0.0159], ["N", 0.5027, 0.3336, 0.0148], ["N", 0.6677, 0.6707, 0.0148], ["N", 0.8231, 0.9928, 0.017], ["N", 0.6748, 0.1703, 0.0108], ["N", 0.828, 0.5052, 0.012], ["N", 0.9991, 0.8454, 0.0115], ["N", 0.9992, 0.3337, 0.0126], ["Ga", 0.1642, 0.6667, 0.0553], ["Ga", 0.3331, 0.9997, 0.0556], ["Ga", 0.1654, 0.1659, 0.0565], ["Ga", 0.3331, 0.5006, 0.0574], ["Ga", 0.4998, 0.8339, 0.0571], ["Ga", 0.5017, 0.3327, 0.0564], ["Ga", 0.6685, 0.6681, 0.0566], ["Ga", 0.8329, 0.9998, 0.0573], ["Ga", 0.6691, 0.1682, 0.0544], ["Ga", 0.8318, 0.5006, 0.0546], ["Ga", 0.9995, 0.8352, 0.0544], ["Ga", 0.9991, 0.3331, 0.0555], ["N", 0.0, 0.5, 0.0696], ["N", 0.1667, 0.8333, 0.0696], ["N", 0.0, 0.0, 0.0696], ["N", 0.1667, 0.3333, 0.0696], ["N", 0.3333, 0.6667, 0.0696], ["N", 0.3333, 0.1667, 0.0696], ["N", 0.5, 0.5, 0.0696], ["N", 0.6667, 0.8333, 0.0696], ["N", 0.5, 0.0, 0.0696], ["N", 0.6667, 0.3333, 0.0696], ["N", 0.8333, 0.6667, 0.0696], ["N", 0.8333, 0.1667, 0.0696], ["Ga", 0.0, 0.5, 0.1117], ["Ga", 0.1667, 0.8333, 0.1117], ["Ga", 0.0, 0.0, 0.1117], ["Ga", 0.1667, 0.3333, 0.1117], ["Ga", 0.3333, 0.6667, 0.1117], ["Ga", 0.3333, 0.1667, 0.1117], ["Ga", 0.5, 0.5, 0.1117], ["Ga", 0.6667, 0.8333, 0.1117], ["Ga", 0.5, 0.0, 0.1117], ["Ga", 0.6667, 0.3333, 0.1117], ["Ga", 0.8333, 0.6667, 0.1117], ["Ga", 0.8333, 0.1667, 0.1117], ["N", 0.1667, 0.6667, 0.1255], ["N", 0.3333, 1.0, 0.1255], ["N", 0.1667, 0.1667, 0.1255], ["N", 0.3333, 0.5, 0.1255], ["N", 0.5, 0.8333, 0.1255], ["N", 0.5, 0.3333, 0.1255], ["N", 0.6667, 0.6667, 0.1255], ["N", 0.8333, 1.0, 0.1255], ["N", 0.6667, 0.1667, 0.1255], ["N", 0.8333, 0.5, 0.1255], ["N", 0.0, 0.8333, 0.1255], ["N", 1.0, 0.3333, 0.1255], ["Ga", 0.1667, 0.6667, 0.1676], ["Ga", 0.3333, 1.0, 0.1676], ["Ga", 0.1667, 0.1667, 0.1676], ["Ga", 0.3333, 0.5, 0.1676], ["Ga", 0.5, 0.8333, 0.1676], ["Ga", 0.5, 0.3333, 0.1676], ["Ga", 0.6667, 0.6667, 0.1676], ["Ga", 0.8333, 1.0, 0.1676], ["Ga", 0.6667, 0.1667, 0.1676], ["Ga", 0.8333, 0.5, 0.1676], ["Ga", 0.0, 0.8333, 0.1676], ["Ga", 1.0, 0.3333, 0.1676], ["N", 0.0, 0.5, 0.1814], ["N", 0.1667, 0.8333, 0.1814], ["N", 0.0, 0.0, 0.1814], ["N", 0.1667, 0.3333, 0.1814], ["N", 0.3333, 0.6667, 0.1814], ["N", 0.3333, 0.1667, 0.1814], ["N", 0.5, 0.5, 0.1814], ["N", 0.6667, 0.8333, 0.1814], ["N", 0.5, 0.0, 0.1814], ["N", 0.6667, 0.3333, 0.1814], ["N", 0.8333, 0.6667, 0.1814], ["N", 0.8333, 0.1667, 0.1814], ["Ga", 0.0, 0.5, 0.2235], ["Ga", 0.1667, 0.8333, 0.2235], ["Ga", 0.0, 0.0, 0.2235], ["Ga", 0.1667, 0.3333, 0.2235], ["Ga", 0.3333, 0.6667, 0.2235], ["Ga", 0.3333, 0.1667, 0.2235], ["Ga", 0.5, 0.5, 0.2235], ["Ga", 0.6667, 0.8333, 0.2235], ["Ga", 0.5, 0.0, 0.2235], ["Ga", 0.6667, 0.3333, 0.2235], ["Ga", 0.8333, 0.6667, 0.2235], ["Ga", 0.8333, 0.1667, 0.2235], ["N", 0.1667, 0.6667, 0.2372], ["N", 0.3333, 1.0, 0.2372], ["N", 0.1667, 0.1667, 0.2372], ["N", 0.3333, 0.5, 0.2372], ["N", 0.5, 0.8333, 0.2372], ["N", 0.5, 0.3333, 0.2372], ["N", 0.6667, 0.6667, 0.2372], ["N", 0.8333, 1.0, 0.2372], ["N", 0.6667, 0.1667, 0.2372], ["N", 0.8333, 0.5, 0.2372], ["N", 0.0, 0.8333, 0.2372], ["N", 1.0, 0.3333, 0.2372], ["H", 0.3333, 1.0, 0.2592], ["H", 0.1667, 0.1667, 0.2592], ["H", 0.3333, 0.5, 0.2592], ["H", 0.5, 0.8333, 0.2592], ["H", 0.6667, 0.6667, 0.2592], ["H", 0.6667, 0.1667, 0.2592], ["H", 0.8333, 0.5, 0.2592], ["H", 0.0, 0.8333, 0.2592], ["H", 1.0, 0.3333, 0.2592], ["O", 0.2882, 0.4915, 0.8633], ["N", 0.9333, 0.0992, 0.9651], ["O", 0.5593, 0.2471, 0.7916], ["O", 0.22, 0.7755, 0.7018], ["Y", 0.6394, 0.1138, 0.8109], ["N", 0.0188, 0.4438, 0.8552], ["Y", 0.0294, 0.7557, 0.678], ["Si", 0.6705, 0.695, 0.6557], ["O", 0.8763, 0.5394, 0.686], ["O", 0.3781, 0.1501, 0.8959], ["O", 0.6327, 0.8378, 0.9627], ["N", 0.8352, 0.1495, 0.6438], ["O", 0.8254, 0.7076, 0.9581], ["O", 0.1951, 0.9228, 0.8436], ["Y", 0.6334, 0.8054, 0.784], ["O", 0.9929, 0.8783, 0.9059], ["Si", 0.1761, 0.1812, 0.6593], ["Y", 0.5523, 0.1702, 0.6812], ["N", 0.7229, 0.3418, 0.6441], ["N", 0.7165, 0.8561, 0.6434], ["O", 0.3802, 0.7834, 0.8671], ["O", 0.7822, 0.2539, 0.6896], ["O", 0.1613, 0.5309, 0.7582], ["Si", 0.9138, 0.4475, 0.8293], ["Y", 0.0206, 0.3022, 0.9388], ["O", 0.3489, 0.1863, 0.7583], ["O", 0.3981, 0.3953, 0.9179], ["Y", 0.9471, 0.7964, 0.76], ["Si", 0.3263, 0.5746, 0.7559], ["Y", 0.5005, 0.4254, 0.8036], ["O", 0.5871, 0.4315, 0.7566], ["N", 0.8252, 0.9936, 0.6968], ["O", 0.3321, 0.9398, 0.7468], ["Y", 0.3596, 0.81, 0.6626], ["N", 0.2231, 0.2387, 0.6929], ["O", 0.8396, 0.5249, 0.9169], ["Y", 0.4075, 0.4569, 0.6927], ["O", 0.7625, 0.3128, 0.8387], ["O", 0.185, 0.335, 0.6417], ["Si", 0.9766, 0.2422, 0.7945], ["Y", 0.8512, 0.2128, 0.869], ["O", 0.845, 0.9897, 0.8874], ["N", 0.172, 0.5927, 0.9053], ["O", 0.3928, 0.7315, 0.7392], ["O", 0.3485, 0.6878, 0.9639], ["O", 0.8764, 0.8067, 0.8534], ["O", 0.1704, 0.8674, 0.9582], ["Si", 0.1744, 0.4757, 0.6546], ["O", 0.1318, 0.257, 0.7977], ["O", 0.2188, 0.3685, 0.9623], ["O", 0.6721, 0.7235, 0.9076], ["O", 0.2057, 0.7195, 0.8098], ["Y", 0.0489, 0.7208, 0.923], ["N", 0.595, 0.215, 0.7308], ["Si", 0.8058, 0.3874, 0.9367], ["O", 0.8268, 0.2746, 0.9173], ["Y", 0.6488, 0.5404, 0.9284], ["Y", 0.3367, 0.645, 0.8262], ["O", 0.3511, 0.2667, 0.8347], ["O", 0.6266, 0.0495, 0.8637], ["O", 0.3068, 0.1739, 0.6437], ["Y", 0.4007, 0.0101, 0.8655], ["O", 0.8219, 0.7616, 0.7989], ["O", 0.1787, 0.8152, 0.6433], ["O", 0.7544, 0.8187, 0.7446], ["Si", 0.7445, 0.4847, 0.6634], ["O", 0.2801, 0.8706, 0.9064], ["Y", 0.8263, 0.8879, 0.935], ["O", 0.906, 0.7879, 0.7101], ["O", 0.897, 0.3653, 0.7401], ["N", 0.7904, 0.6415, 0.6463], ["N", 0.4217, 0.593, 0.786], ["N", 0.6553, 0.3374, 0.9544], ["N", 0.9581, 0.3958, 0.7965], ["O", 0.2509, 0.5214, 0.685], ["O", 0.4957, 0.4938, 0.9656], ["O", 0.4898, 0.0134, 0.6442], ["Si", 0.2419, 0.8772, 0.8136], ["O", 0.8999, 0.5919, 0.8269], ["Si", 0.8497, 0.2991, 0.6571], ["Y", 0.7571, 0.1265, 0.7326], ["O", 0.9511, 0.6, 0.7582], ["Si", 0.9552, 0.9358, 0.8766], ["Si", 0.9978, 0.4807, 0.7637], ["O", 0.6496, 0.5651, 0.8338], ["Si", 0.8474, 0.0138, 0.6597], ["N", 0.0101, 0.4456, 0.6471], ["Si", 0.5273, 0.2604, 0.7578], ["Si", 0.246, 0.0134, 0.7578], ["Y", 0.7634, 0.4464, 0.7262], ["Si", 0.1428, 0.4705, 0.8788], ["O", 0.6061, 0.4138, 0.6851], ["O", 0.1151, 0.001, 0.7396], ["O", 0.2862, 0.6169, 0.6364], ["Y", 0.1558, 0.0941, 0.8201], ["O", 0.3299, 0.2102, 0.9621], ["O", 0.0863, 0.0798, 0.8645], ["Y", 0.2862, 0.2833, 0.8783], ["N", 0.1666, 0.9362, 0.7888], ["O", 0.6524, 0.6992, 0.6915], ["O", 0.4137, 0.9771, 0.8177], ["Y", 0.6164, 0.8407, 0.8725], ["Si", 0.3559, 0.8435, 0.7238], ["Si", 0.316, 0.7453, 0.8993], ["O", 0.0889, 0.3119, 0.8945], ["O", 0.9511, 0.4486, 0.959], ["Si", 0.4846, 0.821, 0.9516], ["O", 0.3261, 0.4502, 0.7364], ["N", 0.0151, 0.0383, 0.6486], ["Y", 0.3646, 0.0569, 0.9371], ["O", 0.6518, 0.0057, 0.7726], ["O", 0.4702, 0.8032, 0.9166], ["O", 0.4881, 0.9687, 0.9602], ["O", 0.4831, 0.9417, 0.7018], ["O", 0.9452, 0.1766, 0.7612], ["Si", 0.7855, 0.8353, 0.7101], ["Y", 0.1493, 0.2225, 0.7374], ["Si", 0.8126, 0.6771, 0.8288], ["O", 0.5691, 0.7968, 0.8285], ["O", 0.8718, 0.1415, 0.8201], ["O", 0.5172, 0.5645, 0.6448], ["Si", 0.3568, 0.3649, 0.9511]]}, "structure_after_r2scan": {"lattice_angstrom": [[9.567, 5.524, 0.0], [-9.567, 5.524, 0.0], [0.0, 0.0, 46.49]], "sites_fractional": [["Ga", 0.0031, 0.4939, 0.6057], ["Ga", 0.1682, 0.8308, 0.6041], ["Ga", 0.0027, 0.002, 0.6064], ["Ga", 0.1673, 0.3281, 0.6], ["Ga", 0.3295, 0.6592, 0.5982], ["Ga", 0.3329, 0.1657, 0.6043], ["Ga", 0.5026, 0.5055, 0.6046], ["Ga", 0.6743, 0.8387, 0.6032], ["Ga", 0.5025, 0.0052, 0.6045], ["Ga", 0.6753, 0.3319, 0.6043], ["Ga", 0.8303, 0.6626, 0.6047], ["Ga", 0.836, 0.1604, 0.6032], ["N", 0.1621, 0.6627, 0.5887], ["N", 0.3335, 0.0002, 0.5901], ["N", 0.1675, 0.1627, 0.5889], ["N", 0.3361, 0.4944, 0.588], ["N", 0.5005, 0.8335, 0.5909], ["N", 0.5051, 0.3358, 0.5924], ["N", 0.6675, 0.6671, 0.5893], ["N", 0.8395, 0.9996, 0.5885], ["N", 0.6695, 0.1649, 0.5894], ["N", 0.8401, 0.5015, 0.5904], ["N", 0.9994, 0.8323, 0.5921], ["N", 0.0012, 0.3303, 0.5888], ["Ga", 0.1639, 0.6658, 0.5473], ["Ga", 0.3333, 0.0, 0.5482], ["Ga", 0.1661, 0.1649, 0.5475], ["Ga", 0.3343, 0.4986, 0.5466], ["Ga", 0.5015, 0.835, 0.548], ["Ga", 0.5009, 0.334, 0.5489], ["Ga", 0.667, 0.6668, 0.5478], ["Ga", 0.8351, 0.0005, 0.5475], ["Ga", 0.6671, 0.1665, 0.5478], ["Ga", 0.835, 0.5008, 0.5484], ["Ga", 0.9995, 0.8336, 0.549], ["Ga", 0.9994, 0.3333, 0.5474], ["N", 0.0, 0.5, 0.5339], ["N", 0.1667, 0.8333, 0.5339], ["N", 0.0, 0.0, 0.5339], ["N", 0.1667, 0.3333, 0.5339], ["N", 0.3333, 0.6667, 0.5339], ["N", 0.3333, 0.1667, 0.5339], ["N", 0.5, 0.5, 0.5339], ["N", 0.6667, 0.8333, 0.5339], ["N", 0.5, 0.0, 0.5339], ["N", 0.6667, 0.3333, 0.5339], ["N", 0.8333, 0.6667, 0.5339], ["N", 0.8333, 0.1667, 0.5339], ["Ga", 0.0, 0.5, 0.4918], ["Ga", 0.1667, 0.8333, 0.4918], ["Ga", 0.0, 0.0, 0.4918], ["Ga", 0.1667, 0.3333, 0.4918], ["Ga", 0.3333, 0.6667, 0.4918], ["Ga", 0.3333, 0.1667, 0.4918], ["Ga", 0.5, 0.5, 0.4918], ["Ga", 0.6667, 0.8333, 0.4918], ["Ga", 0.5, 0.0, 0.4918], ["Ga", 0.6667, 0.3333, 0.4918], ["Ga", 0.8333, 0.6667, 0.4918], ["Ga", 0.8333, 0.1667, 0.4918], ["N", 0.1667, 0.6667, 0.478], ["N", 0.3333, 1.0, 0.478], ["N", 0.1667, 0.1667, 0.478], ["N", 0.3333, 0.5, 0.478], ["N", 0.5, 0.8333, 0.478], ["N", 0.5, 0.3333, 0.478], ["N", 0.6667, 0.6667, 0.478], ["N", 0.8333, 1.0, 0.478], ["N", 0.6667, 0.1667, 0.478], ["N", 0.8333, 0.5, 0.478], ["N", 0.0, 0.8333, 0.478], ["N", 1.0, 0.3333, 0.478], ["Ga", 0.1667, 0.6667, 0.4359], ["Ga", 0.3333, 1.0, 0.4359], ["Ga", 0.1667, 0.1667, 0.4359], ["Ga", 0.3333, 0.5, 0.4359], ["Ga", 0.5, 0.8333, 0.4359], ["Ga", 0.5, 0.3333, 0.4359], ["Ga", 0.6667, 0.6667, 0.4359], ["Ga", 0.8333, 1.0, 0.4359], ["Ga", 0.6667, 0.1667, 0.4359], ["Ga", 0.8333, 0.5, 0.4359], ["Ga", 0.0, 0.8333, 0.4359], ["Ga", 1.0, 0.3333, 0.4359], ["N", 0.0, 0.5, 0.4222], ["N", 0.1667, 0.8333, 0.4222], ["N", 0.0, 0.0, 0.4222], ["N", 0.1667, 0.3333, 0.4222], ["N", 0.3333, 0.6667, 0.4222], ["N", 0.3333, 0.1667, 0.4222], ["N", 0.5, 0.5, 0.4222], ["N", 0.6667, 0.8333, 0.4222], ["N", 0.5, 0.0, 0.4222], ["N", 0.6667, 0.3333, 0.4222], ["N", 0.8333, 0.6667, 0.4222], ["N", 0.8333, 0.1667, 0.4222], ["Ga", 0.0, 0.5, 0.3801], ["Ga", 0.1667, 0.8333, 0.3801], ["Ga", 0.0, 0.0, 0.3801], ["Ga", 0.1667, 0.3333, 0.3801], ["Ga", 0.3333, 0.6667, 0.3801], ["Ga", 0.3333, 0.1667, 0.3801], ["Ga", 0.5, 0.5, 0.3801], ["Ga", 0.6667, 0.8333, 0.3801], ["Ga", 0.5, 0.0, 0.3801], ["Ga", 0.6667, 0.3333, 0.3801], ["Ga", 0.8333, 0.6667, 0.3801], ["Ga", 0.8333, 0.1667, 0.3801], ["N", 0.1667, 0.6667, 0.3663], ["N", 0.3333, 1.0, 0.3663], ["N", 0.1667, 0.1667, 0.3663], ["N", 0.3333, 0.5, 0.3663], ["N", 0.5, 0.8333, 0.3663], ["N", 0.5, 0.3333, 0.3663], ["N", 0.6667, 0.6667, 0.3663], ["N", 0.8333, 1.0, 0.3663], ["N", 0.6667, 0.1667, 0.3663], ["N", 0.8333, 0.5, 0.3663], ["N", 0.0, 0.8333, 0.3663], ["N", 1.0, 0.3333, 0.3663], ["H", 0.3333, 1.0, 0.3443], ["H", 0.1667, 0.1667, 0.3443], ["H", 0.3333, 0.5, 0.3443], ["H", 0.5, 0.8333, 0.3443], ["H", 0.6667, 0.6667, 0.3443], ["H", 0.6667, 0.1667, 0.3443], ["H", 0.8333, 0.5, 0.3443], ["H", 0.0, 0.8333, 0.3443], ["H", 1.0, 0.3333, 0.3443], ["Ga", 0.9898, 0.497, 0.9988], ["Ga", 0.1625, 0.8392, 0.9979], ["Ga", 0.9919, 0.0171, 0.9978], ["Ga", 0.1723, 0.3386, 0.0023], ["Ga", 0.328, 0.6669, 0.0028], ["Ga", 0.3326, 0.1733, 0.0027], ["Ga", 0.5028, 0.5032, 0.0047], ["Ga", 0.6599, 0.833, 0.003], ["Ga", 0.5033, 0.0024, 0.0009], ["Ga", 0.665, 0.335, 0.9951], ["Ga", 0.8336, 0.6765, 0.9974], ["Ga", 0.8421, 0.1545, 0.9968], ["N", 0.1575, 0.6671, 0.0124], ["N", 0.3346, 0.0042, 0.0125], ["N", 0.1646, 0.1692, 0.0146], ["N", 0.3346, 0.5043, 0.016], ["N", 0.4949, 0.8349, 0.0158], ["N", 0.503, 0.3336, 0.0149], ["N", 0.6684, 0.6708, 0.0145], ["N", 0.8243, 0.9933, 0.0167], ["N", 0.6754, 0.1695, 0.0108], ["N", 0.8293, 0.5055, 0.0121], ["N", 0.999, 0.8457, 0.0117], ["N", 0.0005, 0.3348, 0.0122], ["Ga", 0.1641, 0.6666, 0.0552], ["Ga", 0.3333, 0.9999, 0.0555], ["Ga", 0.1653, 0.1659, 0.0564], ["Ga", 0.3332, 0.5005, 0.0572], ["Ga", 0.4999, 0.8341, 0.057], ["Ga", 0.5017, 0.3328, 0.0563], ["Ga", 0.6686, 0.6681, 0.0563], ["Ga", 0.8328, 0.9998, 0.057], ["Ga", 0.6693, 0.168, 0.0541], ["Ga", 0.8319, 0.5008, 0.0545], ["Ga", 0.9992, 0.8354, 0.0543], ["Ga", 0.9991, 0.3332, 0.0552], ["N", 0.0, 0.5, 0.0696], ["N", 0.1667, 0.8333, 0.0696], ["N", 0.0, 0.0, 0.0696], ["N", 0.1667, 0.3333, 0.0696], ["N", 0.3333, 0.6667, 0.0696], ["N", 0.3333, 0.1667, 0.0696], ["N", 0.5, 0.5, 0.0696], ["N", 0.6667, 0.8333, 0.0696], ["N", 0.5, 0.0, 0.0696], ["N", 0.6667, 0.3333, 0.0696], ["N", 0.8333, 0.6667, 0.0696], ["N", 0.8333, 0.1667, 0.0696], ["Ga", 0.0, 0.5, 0.1117], ["Ga", 0.1667, 0.8333, 0.1117], ["Ga", 0.0, 0.0, 0.1117], ["Ga", 0.1667, 0.3333, 0.1117], ["Ga", 0.3333, 0.6667, 0.1117], ["Ga", 0.3333, 0.1667, 0.1117], ["Ga", 0.5, 0.5, 0.1117], ["Ga", 0.6667, 0.8333, 0.1117], ["Ga", 0.5, 0.0, 0.1117], ["Ga", 0.6667, 0.3333, 0.1117], ["Ga", 0.8333, 0.6667, 0.1117], ["Ga", 0.8333, 0.1667, 0.1117], ["N", 0.1667, 0.6667, 0.1255], ["N", 0.3333, 1.0, 0.1255], ["N", 0.1667, 0.1667, 0.1255], ["N", 0.3333, 0.5, 0.1255], ["N", 0.5, 0.8333, 0.1255], ["N", 0.5, 0.3333, 0.1255], ["N", 0.6667, 0.6667, 0.1255], ["N", 0.8333, 1.0, 0.1255], ["N", 0.6667, 0.1667, 0.1255], ["N", 0.8333, 0.5, 0.1255], ["N", 0.0, 0.8333, 0.1255], ["N", 1.0, 0.3333, 0.1255], ["Ga", 0.1667, 0.6667, 0.1676], ["Ga", 0.3333, 1.0, 0.1676], ["Ga", 0.1667, 0.1667, 0.1676], ["Ga", 0.3333, 0.5, 0.1676], ["Ga", 0.5, 0.8333, 0.1676], ["Ga", 0.5, 0.3333, 0.1676], ["Ga", 0.6667, 0.6667, 0.1676], ["Ga", 0.8333, 1.0, 0.1676], ["Ga", 0.6667, 0.1667, 0.1676], ["Ga", 0.8333, 0.5, 0.1676], ["Ga", 0.0, 0.8333, 0.1676], ["Ga", 1.0, 0.3333, 0.1676], ["N", 0.0, 0.5, 0.1814], ["N", 0.1667, 0.8333, 0.1814], ["N", 0.0, 0.0, 0.1814], ["N", 0.1667, 0.3333, 0.1814], ["N", 0.3333, 0.6667, 0.1814], ["N", 0.3333, 0.1667, 0.1814], ["N", 0.5, 0.5, 0.1814], ["N", 0.6667, 0.8333, 0.1814], ["N", 0.5, 0.0, 0.1814], ["N", 0.6667, 0.3333, 0.1814], ["N", 0.8333, 0.6667, 0.1814], ["N", 0.8333, 0.1667, 0.1814], ["Ga", 0.0, 0.5, 0.2235], ["Ga", 0.1667, 0.8333, 0.2235], ["Ga", 0.0, 0.0, 0.2235], ["Ga", 0.1667, 0.3333, 0.2235], ["Ga", 0.3333, 0.6667, 0.2235], ["Ga", 0.3333, 0.1667, 0.2235], ["Ga", 0.5, 0.5, 0.2235], ["Ga", 0.6667, 0.8333, 0.2235], ["Ga", 0.5, 0.0, 0.2235], ["Ga", 0.6667, 0.3333, 0.2235], ["Ga", 0.8333, 0.6667, 0.2235], ["Ga", 0.8333, 0.1667, 0.2235], ["N", 0.1667, 0.6667, 0.2372], ["N", 0.3333, 1.0, 0.2372], ["N", 0.1667, 0.1667, 0.2372], ["N", 0.3333, 0.5, 0.2372], ["N", 0.5, 0.8333, 0.2372], ["N", 0.5, 0.3333, 0.2372], ["N", 0.6667, 0.6667, 0.2372], ["N", 0.8333, 1.0, 0.2372], ["N", 0.6667, 0.1667, 0.2372], ["N", 0.8333, 0.5, 0.2372], ["N", 0.0, 0.8333, 0.2372], ["N", 1.0, 0.3333, 0.2372], ["H", 0.3333, 1.0, 0.2592], ["H", 0.1667, 0.1667, 0.2592], ["H", 0.3333, 0.5, 0.2592], ["H", 0.5, 0.8333, 0.2592], ["H", 0.6667, 0.6667, 0.2592], ["H", 0.6667, 0.1667, 0.2592], ["H", 0.8333, 0.5, 0.2592], ["H", 0.0, 0.8333, 0.2592], ["H", 1.0, 0.3333, 0.2592], ["O", 0.289, 0.4809, 0.8633], ["N", 0.9348, 0.1009, 0.9647], ["O", 0.5606, 0.2359, 0.7919], ["O", 0.2212, 0.7708, 0.7017], ["Y", 0.6389, 0.1034, 0.8114], ["N", 0.0208, 0.4353, 0.8551], ["Y", 0.0307, 0.7495, 0.6787], ["Si", 0.6696, 0.692, 0.6558], ["O", 0.8742, 0.5344, 0.686], ["O", 0.3704, 0.1362, 0.896], ["O", 0.6341, 0.8372, 0.9625], ["N", 0.8336, 0.1469, 0.6438], ["O", 0.8285, 0.7046, 0.9578], ["O", 0.1928, 0.9097, 0.8436], ["Y", 0.6361, 0.7982, 0.7846], ["O", 0.9911, 0.8675, 0.9059], ["Si", 0.1742, 0.1775, 0.6592], ["Y", 0.5531, 0.1641, 0.6817], ["N", 0.7226, 0.3389, 0.644], ["N", 0.7154, 0.8527, 0.6432], ["O", 0.3765, 0.772, 0.8675], ["O", 0.7826, 0.2521, 0.69], ["O", 0.1622, 0.5208, 0.7583], ["Si", 0.9151, 0.4381, 0.8293], ["Y", 0.0269, 0.3093, 0.9381], ["O", 0.3504, 0.1788, 0.759], ["O", 0.3984, 0.3866, 0.9177], ["Y", 0.9482, 0.7878, 0.7597], ["Si", 0.3279, 0.5673, 0.7559], ["Y", 0.4963, 0.4144, 0.803], ["O", 0.5899, 0.422, 0.7569], ["N", 0.8248, 0.9889, 0.6966], ["O", 0.3325, 0.9322, 0.7467], ["Y", 0.3611, 0.8077, 0.6625], ["N", 0.2199, 0.2319, 0.6929], ["O", 0.835, 0.5176, 0.9154], ["Y", 0.4057, 0.4481, 0.6926], ["O", 0.7647, 0.3027, 0.8389], ["O", 0.1859, 0.3335, 0.6417], ["Si", 0.9781, 0.2332, 0.7949], ["Y", 0.8509, 0.2032, 0.8689], ["O", 0.8449, 0.9793, 0.8872], ["N", 0.1708, 0.579, 0.9056], ["O", 0.3917, 0.7225, 0.7387], ["O", 0.3496, 0.6846, 0.9641], ["O", 0.8758, 0.7952, 0.8534], ["O", 0.1646, 0.8599, 0.9587], ["Si", 0.1749, 0.4737, 0.6547], ["O", 0.1343, 0.2494, 0.7977], ["O", 0.221, 0.3648, 0.9622], ["O", 0.6697, 0.7185, 0.9083], ["O", 0.2052, 0.7081, 0.8094], ["Y", 0.0439, 0.7087, 0.924], ["N", 0.5946, 0.2055, 0.7309], ["Si", 0.8067, 0.3861, 0.9365], ["O", 0.8297, 0.2728, 0.918], ["Y", 0.6484, 0.5366, 0.9281], ["Y", 0.3365, 0.6353, 0.826], ["O", 0.3494, 0.2541, 0.8347], ["O", 0.6246, 0.04, 0.8641], ["O", 0.3054, 0.172, 0.6433], ["Y", 0.397, 0.998, 0.8656], ["O", 0.8257, 0.7546, 0.7989], ["O", 0.178, 0.8117, 0.6433], ["O", 0.7552, 0.814, 0.7446], ["Si", 0.7424, 0.4806, 0.6636], ["O", 0.2729, 0.8566, 0.9068], ["Y", 0.8273, 0.8848, 0.9345], ["O", 0.9069, 0.7842, 0.7099], ["O", 0.9, 0.3568, 0.7401], ["N", 0.7875, 0.6365, 0.6462], ["N", 0.4235, 0.586, 0.7858], ["N", 0.6592, 0.3384, 0.955], ["N", 0.9583, 0.3853, 0.7966], ["O", 0.2525, 0.5181, 0.6849], ["O", 0.4962, 0.4896, 0.9653], ["O", 0.489, 0.0105, 0.644], ["Si", 0.2405, 0.8655, 0.8136], ["O", 0.9002, 0.5817, 0.8268], ["Si", 0.8493, 0.2971, 0.6574], ["Y", 0.7586, 0.118, 0.7333], ["O", 0.9518, 0.5909, 0.7583], ["Si", 0.9542, 0.9243, 0.8765], ["Si", 0.9991, 0.4719, 0.764], ["O", 0.6492, 0.5554, 0.8327], ["Si", 0.846, 0.0105, 0.6598], ["N", 0.0105, 0.4437, 0.6471], ["Si", 0.529, 0.2506, 0.7583], ["Si", 0.2473, 0.0058, 0.7582], ["Y", 0.7651, 0.436, 0.7263], ["Si", 0.1439, 0.4603, 0.8785], ["O", 0.6038, 0.4081, 0.6851], ["O", 0.1172, 0.9948, 0.7398], ["O", 0.2863, 0.615, 0.6364], ["Y", 0.1534, 0.0832, 0.8199], ["O", 0.3306, 0.2048, 0.962], ["O", 0.0855, 0.0681, 0.8644], ["Y", 0.2846, 0.2723, 0.8779], ["N", 0.1666, 0.9257, 0.7887], ["O", 0.6531, 0.6966, 0.6914], ["O", 0.4122, 0.9648, 0.8179], ["Y", 0.6138, 0.833, 0.8727], ["Si", 0.3568, 0.8364, 0.7239], ["Si", 0.3122, 0.7339, 0.8997], ["O", 0.0877, 0.3009, 0.8943], ["O", 0.9575, 0.4599, 0.9581], ["Si", 0.4848, 0.8184, 0.9516], ["O", 0.3286, 0.4434, 0.7362], ["N", 0.0135, 0.0374, 0.6479], ["Y", 0.3547, 0.0448, 0.9368], ["O", 0.6529, 0.9976, 0.7731], ["O", 0.4688, 0.7985, 0.9167], ["O", 0.4863, 0.9652, 0.9601], ["O", 0.4835, 0.9346, 0.7017], ["O", 0.9464, 0.1668, 0.7617], ["Si", 0.7861, 0.8312, 0.7102], ["Y", 0.151, 0.2153, 0.7381], ["Si", 0.8131, 0.6669, 0.8285], ["O", 0.569, 0.7895, 0.8288], ["O", 0.8751, 0.1322, 0.8207], ["O", 0.5164, 0.5615, 0.6448], ["Si", 0.3581, 0.3596, 0.9509]]}, "definitions": "The barrier for holes is the channel's valence edge less the insulator's, and that for electrons is the insulator's conduction edge less the channel's. By our own rule, the glass's valence edge passes over one filled level for every 20 anions, which in oxides usually puts it 0.2 to 0.7 eV under the highest, and with nitrogen can put it further. Its conduction edge passes over up to as many empty levels that are spread over fewer than ten atoms.", "run_times": ["r²SCAN and HSE06 on the channel's crystal (4 atoms): 11 s on 16 vCPUs (Intel Xeon).", "melt, quench and vibrations of the glass with PET-MAD, 6 runs (109 atoms): 2,587 to 2,685 s each on 4 vCPUs (AMD EPYC).", "r²SCAN relaxation of the glass in the DFT code, 6 runs (109 atoms): 189 to 656 s each on 16 vCPUs (AMD EPYC, Intel Xeon).", "levels of the glass in the DFT code, once with HSE06 and twice with dielectric-dependent PBE0, 6 runs (109 atoms): 185 to 458 s each on 16 vCPUs (AMD EPYC, Intel Xeon).", "melt and quench of the insulator on the channel with PET-MAD, 10 runs (290 atoms): 515 to 1,309 s each on 16 vCPUs (AMD EPYC, Intel Xeon).", "r²SCAN relaxation of the stack in the DFT code, 10 runs (380 atoms): 446 to 1,034 s each on 16 vCPUs (Intel Xeon)."]}